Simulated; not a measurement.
{"series": "interstitial H in a stack of orthorhombic Hf₀.₅Zr₀.₅O₂(100) on amorphous Al₂O₃, by its depth at interface 1, orthorhombic Hf₀.₅Zr₀.₅O₂(100) under amorphous Al₂O₃", "what_changes": "its depth, and with it the local bonds and strain, and the potential of any built-in field, which in a glass is an accident of this small cell", "about": "These values are gathered from the members' own records, and the series may have further members that aren't given here. A pair of members is compared in the methods that have both. The methods disagree on it if two put it in opposite orders, each by more than any stated margin, and it's otherwise too close to tell if one is within that margin. Signs are counted likewise. A percentage is null where the mean size is within the margin. Agreement between methods doesn't show that they're right.", "quantities": [{"quantity": "the formation energy of charge 0, in eV, with atoms exchanged with their elements", "methods_and_checks": ["Plane-wave PAW DFT, with waves that fade out about a cutoff of 510 eV and end at 561, the one k-point (¼, ¼, ¼) and 0.01 eV of Gaussian smearing. The meta-GGA r²SCAN and the screened hybrid HSE06 each relaxed all the atoms, at a fixed lattice. Each cell is a periodic stack of 200 to 350 atoms or so, and a charge's images are corrected for in a model of layered dielectrics. Each charge has the lowest form that a search found near that site with the charge kept at the defect. Where a level lies outside the stack's gap, one of its charges is only metastable, and may lie several eV over a form that gives its carrier to the bands. A layer's band edges are calculated apart, in the same functional on a k-mesh, and lined up by the potential at its inner atoms. They are the bulk material's, and lack a thin layer's confinement, though a monolayer's are those of the lone sheet. A crystal's have r²SCAN's shift from spin–orbit coupling, which nothing else has, and a glass's lie in the tails of its bands. Against 10 measured levels of dangling bonds at Si and SiC under SiO₂, HSE06 was 0.58 eV off on average (28% of the gap). That failed our check, as it did no better between like cases than predicting no change. On Si its +1/0 levels were on average 0.31 eV too low (28%), and its 0/−1 levels 0.13 eV too high (12%). On SiC those of a C adatom over a second-layer C, which may not be the measured centre, were 2.01 eV too high (62%). Against 46 measured levels of main-group defects in bulk crystals, placed in the middle of such stacks' channels, HSE06 gave a value for 43, and was 0.13 eV off on average (7% of the gap). That missed our marks, but beat predicting no change between like cases. Against 24 measured levels of transition metals placed likewise, HSE06 was 0.18 eV off on average (13% of the gap). That passed our check. Against 9 measured levels in insulators, which are less surely assigned, HSE06 gave a value for 7, and was 0.54 eV off on average (8% of the insulator's calculated gap), mostly too low. That missed our marks, but beat predicting no change between like cases. Against 36 measured valence offsets at insulators, HSE06 was 0.73 eV off on average (36% of their size), mostly too low. That missed our marks, but beat predicting no change between like cases. HSE06's isotropic hyperfine couplings were a median of 22% from 9 measured ones. That missed our marks, but beat predicting no change between like cases."], "members": [{"member": "6.5 Å into the orthorhombic Hf₀.₅Zr₀.₅O₂ from interface 1, orthorhombic Hf₀.₅Zr₀.₅O₂(100) under amorphous Al₂O₃ (started beside O60)", "note": "In HSE06's charge 0 the H is no atom or hydride, but still a proton on an anion, and each electron beyond charge +1 lies on the stack's own atoms beside it.", "HSE06": 2.54, "HISS": 2.68, "r²SCAN": 2.51}, {"member": "1.4 Å into the orthorhombic Hf₀.₅Zr₀.₅O₂ from interface 1, orthorhombic Hf₀.₅Zr₀.₅O₂(100) under amorphous Al₂O₃ (started beside O130)", "note": "In HSE06's charge 0 the H is no atom or hydride, but still a proton on an anion, and each electron beyond charge +1 lies on the stack's own atoms beside it.", "HSE06": 2.38, "HISS": 2.55, "r²SCAN": 2.37}, {"member": "0.1 Å into the amorphous Al₂O₃ from interface 1, orthorhombic Hf₀.₅Zr₀.₅O₂(100) under amorphous Al₂O₃ (started beside O223)", "note": "In HSE06's charge 0 the H is no atom or hydride, but still a proton on an anion, and each electron beyond charge +1 lies on the stack's own atoms beside it.", "HSE06": 1.99, "HISS": 2.07, "r²SCAN": 2.02}, {"member": "1.4 Å into the amorphous Al₂O₃ from interface 1, orthorhombic Hf₀.₅Zr₀.₅O₂(100) under amorphous Al₂O₃ (started beside O149)", "note": "In HSE06's charge 0 the H is no atom or hydride, but still a proton on an anion, and each electron beyond charge +1 lies on the stack's own atoms beside it.", "HSE06": 1.52, "HISS": 1.64, "r²SCAN": 1.54}, {"member": "3.5 Å into the amorphous Al₂O₃ from interface 1, orthorhombic Hf₀.₅Zr₀.₅O₂(100) under amorphous Al₂O₃ (started beside O217)", "HSE06": 2.53, "HISS": 2.61, "r²SCAN": 2.4}, {"member": "3.5 Å into the amorphous Al₂O₃ from interface 1, orthorhombic Hf₀.₅Zr₀.₅O₂(100) under amorphous Al₂O₃ (started beside O253)", "HSE06": 2.53, "HISS": 2.61, "r²SCAN": 2.4}, {"member": "3.6 Å into the amorphous Al₂O₃ from interface 1, orthorhombic Hf₀.₅Zr₀.₅O₂(100) under amorphous Al₂O₃ (started beside O243)", "note": "In HSE06 these atoms have left their sites in the clean stack, by up to 1.8 Å: in charge +1, Al172. The energies and levels of such a charge include that rearrangement.", "HSE06": 2.53, "HISS": 2.61, "r²SCAN": 2.4}], "agreement": {"margin": 0.05, "all methods": {"on_each_member's_sign": {"agree": 7, "disagree": 0}, "on_each_pair's_order": {"agree": 12, "disagree": 0, "too_close_to_tell": 9}}, "HISS against HSE06": {"on_each_member's_sign": {"agree": 7, "disagree": 0}, "on_each_pair's_order": {"agree": 15, "disagree": 0, "too_close_to_tell": 6}, "mean_difference": 0.107, "mean_absolute_difference_as_percent_of_the_mean_size": 4.7, "mean_absolute_difference_in_changes_between_members_as_percent_of_their_mean_size": 10.0}, "r²SCAN against HSE06": {"on_each_member's_sign": {"agree": 7, "disagree": 0}, "on_each_pair's_order": {"agree": 12, "disagree": 0, "too_close_to_tell": 9}, "mean_difference": -0.0543, "mean_absolute_difference_as_percent_of_the_mean_size": 3.0, "mean_absolute_difference_in_changes_between_members_as_percent_of_their_mean_size": 21.0}}}, {"quantity": "the level +1/0, in eV over the valence edge of orthorhombic Hf₀.₅Zr₀.₅O₂", "methods_and_checks": ["Plane-wave PAW DFT, with waves that fade out about a cutoff of 510 eV and end at 561, the one k-point (¼, ¼, ¼) and 0.01 eV of Gaussian smearing. The meta-GGA r²SCAN and the screened hybrid HSE06 each relaxed all the atoms, at a fixed lattice. Each cell is a periodic stack of 200 to 350 atoms or so, and a charge's images are corrected for in a model of layered dielectrics. Each charge has the lowest form that a search found near that site with the charge kept at the defect. Where a level lies outside the stack's gap, one of its charges is only metastable, and may lie several eV over a form that gives its carrier to the bands. A layer's band edges are calculated apart, in the same functional on a k-mesh, and lined up by the potential at its inner atoms. They are the bulk material's, and lack a thin layer's confinement, though a monolayer's are those of the lone sheet. A crystal's have r²SCAN's shift from spin–orbit coupling, which nothing else has, and a glass's lie in the tails of its bands. Against 10 measured levels of dangling bonds at Si and SiC under SiO₂, HSE06 was 0.58 eV off on average (28% of the gap). That failed our check, as it did no better between like cases than predicting no change. On Si its +1/0 levels were on average 0.31 eV too low (28%), and its 0/−1 levels 0.13 eV too high (12%). On SiC those of a C adatom over a second-layer C, which may not be the measured centre, were 2.01 eV too high (62%). Against 46 measured levels of main-group defects in bulk crystals, placed in the middle of such stacks' channels, HSE06 gave a value for 43, and was 0.13 eV off on average (7% of the gap). That missed our marks, but beat predicting no change between like cases. Against 24 measured levels of transition metals placed likewise, HSE06 was 0.18 eV off on average (13% of the gap). That passed our check. Against 9 measured levels in insulators, which are less surely assigned, HSE06 gave a value for 7, and was 0.54 eV off on average (8% of the insulator's calculated gap), mostly too low. That missed our marks, but beat predicting no change between like cases. Against 36 measured valence offsets at insulators, HSE06 was 0.73 eV off on average (36% of their size), mostly too low. That missed our marks, but beat predicting no change between like cases. HSE06's isotropic hyperfine couplings were a median of 22% from 9 measured ones. That missed our marks, but beat predicting no change between like cases."], "members": [{"member": "in charge +1, 4.1 Å into the orthorhombic Hf₀.₅Zr₀.₅O₂ from interface 1, orthorhombic Hf₀.₅Zr₀.₅O₂(100) under amorphous Al₂O₃; in charge 0, 6.5 Å into the orthorhombic Hf₀.₅Zr₀.₅O₂ from interface 1, orthorhombic Hf₀.₅Zr₀.₅O₂(100) under amorphous Al₂O₃ (started beside O60)", "note": "In HSE06 these two charges are never the lowest together. In HSE06's charge 0 the H is no atom or hydride, but still a proton on an anion, and each electron beyond charge +1 lies on the stack's own atoms beside it.", "HSE06": 5.36, "HISS": 6.11, "TASK": 5.03, "r²SCAN": 4.47}, {"member": "in charge +1, 2.4 Å into the orthorhombic Hf₀.₅Zr₀.₅O₂ from interface 1, orthorhombic Hf₀.₅Zr₀.₅O₂(100) under amorphous Al₂O₃; in charge 0, 1.4 Å into the orthorhombic Hf₀.₅Zr₀.₅O₂ from interface 1, orthorhombic Hf₀.₅Zr₀.₅O₂(100) under amorphous Al₂O₃ (started beside O130)", "note": "In HSE06 these two charges are never the lowest together. In HSE06's charge 0 the H is no atom or hydride, but still a proton on an anion, and each electron beyond charge +1 lies on the stack's own atoms beside it.", "HSE06": 5.36, "HISS": 6.15, "TASK": 5.02, "r²SCAN": 4.51}, {"member": "in charge +1, 0.2 Å into the amorphous Al₂O₃ from interface 1, orthorhombic Hf₀.₅Zr₀.₅O₂(100) under amorphous Al₂O₃; in charge 0, 0.1 Å into the amorphous Al₂O₃ from interface 1, orthorhombic Hf₀.₅Zr₀.₅O₂(100) under amorphous Al₂O₃ (started beside O223)", "note": "In HSE06 these two charges are never the lowest together. In HSE06's charge 0 the H is no atom or hydride, but still a proton on an anion, and each electron beyond charge +1 lies on the stack's own atoms beside it.", "HSE06": 5.13, "HISS": 5.85, "TASK": 4.83, "r²SCAN": 4.32}, {"member": "in charge +1, 2.4 Å into the amorphous Al₂O₃ from interface 1, orthorhombic Hf₀.₅Zr₀.₅O₂(100) under amorphous Al₂O₃; in charge 0, 1.4 Å into the amorphous Al₂O₃ from interface 1, orthorhombic Hf₀.₅Zr₀.₅O₂(100) under amorphous Al₂O₃ (started beside O149)", "note": "In HSE06 these two charges are never the lowest together. In HSE06's charge 0 the H is no atom or hydride, but still a proton on an anion, and each electron beyond charge +1 lies on the stack's own atoms beside it.", "HSE06": 5.24, "HISS": 5.99, "TASK": 4.96, "r²SCAN": 4.41}, {"member": "in charge +1, 1.4 Å into the amorphous Al₂O₃ from interface 1, orthorhombic Hf₀.₅Zr₀.₅O₂(100) under amorphous Al₂O₃; in charge 0, 3.5 Å into the amorphous Al₂O₃ from interface 1, orthorhombic Hf₀.₅Zr₀.₅O₂(100) under amorphous Al₂O₃ (started beside O217)", "note": "In HSE06 these two charges are never the lowest together.", "HSE06": 5.78, "HISS": 6.5, "TASK": 5.29, "r²SCAN": 4.79}, {"member": "in charge +1, 1.4 Å into the amorphous Al₂O₃ from interface 1, orthorhombic Hf₀.₅Zr₀.₅O₂(100) under amorphous Al₂O₃; in charge 0, 3.5 Å into the amorphous Al₂O₃ from interface 1, orthorhombic Hf₀.₅Zr₀.₅O₂(100) under amorphous Al₂O₃ (started beside O253)", "note": "In HSE06 these two charges are never the lowest together.", "HSE06": 5.78, "HISS": 6.5, "TASK": 5.29, "r²SCAN": 4.79}, {"member": "in charge +1, 2.6 Å into the amorphous Al₂O₃ from interface 1, orthorhombic Hf₀.₅Zr₀.₅O₂(100) under amorphous Al₂O₃; in charge 0, 3.6 Å into the amorphous Al₂O₃ from interface 1, orthorhombic Hf₀.₅Zr₀.₅O₂(100) under amorphous Al₂O₃ (started beside O243)", "note": "In HSE06 these two charges are never the lowest together. In HSE06 these atoms have left their sites in the clean stack, by up to 1.8 Å: in charge +1, Al172. The energies and levels of such a charge include that rearrangement.", "HSE06": 5.66, "HISS": 6.34, "TASK": 5.14, "r²SCAN": 4.65}], "agreement": {"margin": 0.05, "HISS against HSE06": {"on_each_member's_sign": {"agree": 7, "disagree": 0}, "on_each_pair's_order": {"agree": 19, "disagree": 0, "too_close_to_tell": 2}, "mean_difference": 0.733, "mean_absolute_difference_as_percent_of_the_mean_size": 13.4, "mean_absolute_difference_in_changes_between_members_as_percent_of_their_mean_size": 12.6}, "TASK against HSE06": {"on_each_member's_sign": {"agree": 7, "disagree": 0}, "on_each_pair's_order": {"agree": 19, "disagree": 0, "too_close_to_tell": 2}, "mean_difference": -0.393, "mean_absolute_difference_as_percent_of_the_mean_size": 7.2, "mean_absolute_difference_in_changes_between_members_as_percent_of_their_mean_size": 37.8}, "r²SCAN against HSE06": {"on_each_member's_sign": {"agree": 7, "disagree": 0}, "on_each_pair's_order": {"agree": 19, "disagree": 0, "too_close_to_tell": 2}, "mean_difference": -0.91, "mean_absolute_difference_as_percent_of_the_mean_size": 16.6, "mean_absolute_difference_in_changes_between_members_as_percent_of_their_mean_size": 31.8}}}, {"quantity": "the level 0/−1, in eV over the valence edge of orthorhombic Hf₀.₅Zr₀.₅O₂", "methods_and_checks": ["Plane-wave PAW DFT, with waves that fade out about a cutoff of 510 eV and end at 561, the one k-point (¼, ¼, ¼) and 0.01 eV of Gaussian smearing. The meta-GGA r²SCAN and the screened hybrid HSE06 each relaxed all the atoms, at a fixed lattice. Each cell is a periodic stack of 200 to 350 atoms or so, and a charge's images are corrected for in a model of layered dielectrics. Each charge has the lowest form that a search found near that site with the charge kept at the defect. Where a level lies outside the stack's gap, one of its charges is only metastable, and may lie several eV over a form that gives its carrier to the bands. A layer's band edges are calculated apart, in the same functional on a k-mesh, and lined up by the potential at its inner atoms. They are the bulk material's, and lack a thin layer's confinement, though a monolayer's are those of the lone sheet. A crystal's have r²SCAN's shift from spin–orbit coupling, which nothing else has, and a glass's lie in the tails of its bands. Against 10 measured levels of dangling bonds at Si and SiC under SiO₂, HSE06 was 0.58 eV off on average (28% of the gap). That failed our check, as it did no better between like cases than predicting no change. On Si its +1/0 levels were on average 0.31 eV too low (28%), and its 0/−1 levels 0.13 eV too high (12%). On SiC those of a C adatom over a second-layer C, which may not be the measured centre, were 2.01 eV too high (62%). Against 46 measured levels of main-group defects in bulk crystals, placed in the middle of such stacks' channels, HSE06 gave a value for 43, and was 0.13 eV off on average (7% of the gap). That missed our marks, but beat predicting no change between like cases. Against 24 measured levels of transition metals placed likewise, HSE06 was 0.18 eV off on average (13% of the gap). That passed our check. Against 9 measured levels in insulators, which are less surely assigned, HSE06 gave a value for 7, and was 0.54 eV off on average (8% of the insulator's calculated gap), mostly too low. That missed our marks, but beat predicting no change between like cases. Against 36 measured valence offsets at insulators, HSE06 was 0.73 eV off on average (36% of their size), mostly too low. That missed our marks, but beat predicting no change between like cases. HSE06's isotropic hyperfine couplings were a median of 22% from 9 measured ones. That missed our marks, but beat predicting no change between like cases."], "members": [{"member": "in charge 0, 6.5 Å into the orthorhombic Hf₀.₅Zr₀.₅O₂ from interface 1, orthorhombic Hf₀.₅Zr₀.₅O₂(100) under amorphous Al₂O₃; in charge −1, 3.9 Å into the orthorhombic Hf₀.₅Zr₀.₅O₂ from interface 1, orthorhombic Hf₀.₅Zr₀.₅O₂(100) under amorphous Al₂O₃ (started beside O60)", "note": "In HSE06 these two charges are never the lowest together. In HSE06's charge 0 the H is no atom or hydride, but still a proton on an anion, and each electron beyond charge +1 lies on the stack's own atoms beside it.", "HSE06": 2.7, "HISS": 3.24, "TASK": 2.03, "r²SCAN": 1.94}, {"member": "in charge 0, 1.4 Å into the orthorhombic Hf₀.₅Zr₀.₅O₂ from interface 1, orthorhombic Hf₀.₅Zr₀.₅O₂(100) under amorphous Al₂O₃; in charge −1, 0.8 Å into the orthorhombic Hf₀.₅Zr₀.₅O₂ from interface 1, orthorhombic Hf₀.₅Zr₀.₅O₂(100) under amorphous Al₂O₃ (started beside O130)", "note": "In HSE06 these two charges are never the lowest together. In HSE06's charge 0 the H is no atom or hydride, but still a proton on an anion, and each electron beyond charge +1 lies on the stack's own atoms beside it.", "HSE06": 2.72, "HISS": 3.22, "TASK": 1.78, "r²SCAN": 1.88}, {"member": "in charge 0, 1.4 Å into the amorphous Al₂O₃ from interface 1, orthorhombic Hf₀.₅Zr₀.₅O₂(100) under amorphous Al₂O₃; in charge −1, 1.2 Å into the orthorhombic Hf₀.₅Zr₀.₅O₂ from interface 1, orthorhombic Hf₀.₅Zr₀.₅O₂(100) under amorphous Al₂O₃ (started beside O149)", "note": "In HSE06 these two charges are never the lowest together. In HSE06's charge 0 the H is no atom or hydride, but still a proton on an anion, and each electron beyond charge +1 lies on the stack's own atoms beside it.", "HSE06": 3.35, "HISS": 3.88, "TASK": 2.44, "r²SCAN": 2.46}, {"member": "in charge 0, 0.1 Å into the amorphous Al₂O₃ from interface 1, orthorhombic Hf₀.₅Zr₀.₅O₂(100) under amorphous Al₂O₃; in charge −1, 4.0 Å into the amorphous Al₂O₃ from interface 1, orthorhombic Hf₀.₅Zr₀.₅O₂(100) under amorphous Al₂O₃ (started beside O223)", "note": "In HSE06 these two charges are never the lowest together. In HSE06's charge 0 the H is no atom or hydride, but still a proton on an anion, and each electron beyond charge +1 lies on the stack's own atoms beside it.", "HSE06": 2.99, "HISS": 3.64, "TASK": 2.01, "r²SCAN": 2.12}, {"member": "in charge 0, 3.5 Å into the amorphous Al₂O₃ from interface 1, orthorhombic Hf₀.₅Zr₀.₅O₂(100) under amorphous Al₂O₃; in charge −1, 3.0 Å into the amorphous Al₂O₃ from interface 1, orthorhombic Hf₀.₅Zr₀.₅O₂(100) under amorphous Al₂O₃ (started beside O217)", "note": "In HSE06 these two charges are never the lowest together.", "HSE06": 2.5, "HISS": 3.11, "TASK": 1.72, "r²SCAN": 1.83}, {"member": "in charge 0, 3.5 Å into the amorphous Al₂O₃ from interface 1, orthorhombic Hf₀.₅Zr₀.₅O₂(100) under amorphous Al₂O₃; in charge −1, 3.0 Å into the amorphous Al₂O₃ from interface 1, orthorhombic Hf₀.₅Zr₀.₅O₂(100) under amorphous Al₂O₃ (started beside O253)", "note": "In HSE06 these two charges are never the lowest together.", "HSE06": 2.5, "HISS": 3.11, "TASK": 1.72, "r²SCAN": 1.83}, {"member": "in charge 0, 3.6 Å into the amorphous Al₂O₃ from interface 1, orthorhombic Hf₀.₅Zr₀.₅O₂(100) under amorphous Al₂O₃; in charge −1, 4.0 Å into the amorphous Al₂O₃ from interface 1, orthorhombic Hf₀.₅Zr₀.₅O₂(100) under amorphous Al₂O₃ (started beside O243)", "note": "In HSE06 these two charges are never the lowest together. In HSE06 these atoms have left their sites in the clean stack, by up to 1.8 Å: in charge +1, Al172. The energies and levels of such a charge include that rearrangement.", "HSE06": 2.45, "HISS": 3.1, "TASK": 1.61, "r²SCAN": 1.74}], "agreement": {"margin": 0.05, "HISS against HSE06": {"on_each_member's_sign": {"agree": 7, "disagree": 0}, "on_each_pair's_order": {"agree": 17, "disagree": 0, "too_close_to_tell": 4}, "mean_difference": 0.584, "mean_absolute_difference_as_percent_of_the_mean_size": 21.3, "mean_absolute_difference_in_changes_between_members_as_percent_of_their_mean_size": 19.5}, "TASK against HSE06": {"on_each_member's_sign": {"agree": 7, "disagree": 0}, "on_each_pair's_order": {"agree": 16, "disagree": 0, "too_close_to_tell": 5}, "mean_difference": -0.843, "mean_absolute_difference_as_percent_of_the_mean_size": 30.7, "mean_absolute_difference_in_changes_between_members_as_percent_of_their_mean_size": 35.4}, "r²SCAN against HSE06": {"on_each_member's_sign": {"agree": 7, "disagree": 0}, "on_each_pair's_order": {"agree": 15, "disagree": 0, "too_close_to_tell": 6}, "mean_difference": -0.773, "mean_absolute_difference_as_percent_of_the_mean_size": 28.2, "mean_absolute_difference_in_changes_between_members_as_percent_of_their_mean_size": 30.5}}}, {"quantity": "the formation energy of charge +1, in eV, with atoms exchanged with their elements and the Fermi level at the valence edge of orthorhombic Hf₀.₅Zr₀.₅O₂", "methods_and_checks": ["Plane-wave PAW DFT, with waves that fade out about a cutoff of 510 eV and end at 561, the one k-point (¼, ¼, ¼) and 0.01 eV of Gaussian smearing. The meta-GGA r²SCAN and the screened hybrid HSE06 each relaxed all the atoms, at a fixed lattice. Each cell is a periodic stack of 200 to 350 atoms or so, and a charge's images are corrected for in a model of layered dielectrics. Each charge has the lowest form that a search found near that site with the charge kept at the defect. Where a level lies outside the stack's gap, one of its charges is only metastable, and may lie several eV over a form that gives its carrier to the bands. A layer's band edges are calculated apart, in the same functional on a k-mesh, and lined up by the potential at its inner atoms. They are the bulk material's, and lack a thin layer's confinement, though a monolayer's are those of the lone sheet. A crystal's have r²SCAN's shift from spin–orbit coupling, which nothing else has, and a glass's lie in the tails of its bands. Against 10 measured levels of dangling bonds at Si and SiC under SiO₂, HSE06 was 0.58 eV off on average (28% of the gap). That failed our check, as it did no better between like cases than predicting no change. On Si its +1/0 levels were on average 0.31 eV too low (28%), and its 0/−1 levels 0.13 eV too high (12%). On SiC those of a C adatom over a second-layer C, which may not be the measured centre, were 2.01 eV too high (62%). Against 46 measured levels of main-group defects in bulk crystals, placed in the middle of such stacks' channels, HSE06 gave a value for 43, and was 0.13 eV off on average (7% of the gap). That missed our marks, but beat predicting no change between like cases. Against 24 measured levels of transition metals placed likewise, HSE06 was 0.18 eV off on average (13% of the gap). That passed our check. Against 9 measured levels in insulators, which are less surely assigned, HSE06 gave a value for 7, and was 0.54 eV off on average (8% of the insulator's calculated gap), mostly too low. That missed our marks, but beat predicting no change between like cases. Against 36 measured valence offsets at insulators, HSE06 was 0.73 eV off on average (36% of their size), mostly too low. That missed our marks, but beat predicting no change between like cases. HSE06's isotropic hyperfine couplings were a median of 22% from 9 measured ones. That missed our marks, but beat predicting no change between like cases."], "members": [{"member": "4.1 Å into the orthorhombic Hf₀.₅Zr₀.₅O₂ from interface 1, orthorhombic Hf₀.₅Zr₀.₅O₂(100) under amorphous Al₂O₃ (started beside O60)", "note": "In HSE06's charge 0 the H is no atom or hydride, but still a proton on an anion, and each electron beyond charge +1 lies on the stack's own atoms beside it.", "HSE06": -2.81, "HISS": -3.43, "r²SCAN": -1.96}, {"member": "2.4 Å into the orthorhombic Hf₀.₅Zr₀.₅O₂ from interface 1, orthorhombic Hf₀.₅Zr₀.₅O₂(100) under amorphous Al₂O₃ (started beside O130)", "note": "In HSE06's charge 0 the H is no atom or hydride, but still a proton on an anion, and each electron beyond charge +1 lies on the stack's own atoms beside it.", "HSE06": -2.98, "HISS": -3.6, "r²SCAN": -2.13}, {"member": "0.2 Å into the amorphous Al₂O₃ from interface 1, orthorhombic Hf₀.₅Zr₀.₅O₂(100) under amorphous Al₂O₃ (started beside O223)", "note": "In HSE06's charge 0 the H is no atom or hydride, but still a proton on an anion, and each electron beyond charge +1 lies on the stack's own atoms beside it.", "HSE06": -3.14, "HISS": -3.78, "r²SCAN": -2.3}, {"member": "1.4 Å into the amorphous Al₂O₃ from interface 1, orthorhombic Hf₀.₅Zr₀.₅O₂(100) under amorphous Al₂O₃ (started beside O253)", "HSE06": -3.25, "HISS": -3.9, "r²SCAN": -2.39}, {"member": "1.4 Å into the amorphous Al₂O₃ from interface 1, orthorhombic Hf₀.₅Zr₀.₅O₂(100) under amorphous Al₂O₃ (started beside O217)", "HSE06": -3.25, "HISS": -3.9, "r²SCAN": -2.39}, {"member": "2.4 Å into the amorphous Al₂O₃ from interface 1, orthorhombic Hf₀.₅Zr₀.₅O₂(100) under amorphous Al₂O₃ (started beside O149)", "note": "In HSE06's charge 0 the H is no atom or hydride, but still a proton on an anion, and each electron beyond charge +1 lies on the stack's own atoms beside it.", "HSE06": -3.72, "HISS": -4.35, "r²SCAN": -2.86}, {"member": "2.6 Å into the amorphous Al₂O₃ from interface 1, orthorhombic Hf₀.₅Zr₀.₅O₂(100) under amorphous Al₂O₃ (started beside O243)", "note": "In HSE06 these atoms have left their sites in the clean stack, by up to 1.8 Å: in charge +1, Al172. The energies and levels of such a charge include that rearrangement.", "HSE06": -3.13, "HISS": -3.73, "r²SCAN": -2.25}], "agreement": {"margin": 0.05, "all methods": {"on_each_member's_sign": {"agree": 7, "disagree": 0}, "on_each_pair's_order": {"agree": 19, "disagree": 0, "too_close_to_tell": 2}}, "HISS against HSE06": {"on_each_member's_sign": {"agree": 7, "disagree": 0}, "on_each_pair's_order": {"agree": 19, "disagree": 0, "too_close_to_tell": 2}, "mean_difference": -0.63, "mean_absolute_difference_as_percent_of_the_mean_size": 19.8, "mean_absolute_difference_in_changes_between_members_as_percent_of_their_mean_size": 6.8}, "r²SCAN against HSE06": {"on_each_member's_sign": {"agree": 7, "disagree": 0}, "on_each_pair's_order": {"agree": 19, "disagree": 0, "too_close_to_tell": 2}, "mean_difference": 0.857, "mean_absolute_difference_as_percent_of_the_mean_size": 26.9, "mean_absolute_difference_in_changes_between_members_as_percent_of_their_mean_size": 4.4}}}, {"quantity": "the level +1/−1, in eV over the valence edge of orthorhombic Hf₀.₅Zr₀.₅O₂", "methods_and_checks": ["Plane-wave PAW DFT, with waves that fade out about a cutoff of 510 eV and end at 561, the one k-point (¼, ¼, ¼) and 0.01 eV of Gaussian smearing. The meta-GGA r²SCAN and the screened hybrid HSE06 each relaxed all the atoms, at a fixed lattice. Each cell is a periodic stack of 200 to 350 atoms or so, and a charge's images are corrected for in a model of layered dielectrics. Each charge has the lowest form that a search found near that site with the charge kept at the defect. Where a level lies outside the stack's gap, one of its charges is only metastable, and may lie several eV over a form that gives its carrier to the bands. A layer's band edges are calculated apart, in the same functional on a k-mesh, and lined up by the potential at its inner atoms. They are the bulk material's, and lack a thin layer's confinement, though a monolayer's are those of the lone sheet. A crystal's have r²SCAN's shift from spin–orbit coupling, which nothing else has, and a glass's lie in the tails of its bands. Against 10 measured levels of dangling bonds at Si and SiC under SiO₂, HSE06 was 0.58 eV off on average (28% of the gap). That failed our check, as it did no better between like cases than predicting no change. On Si its +1/0 levels were on average 0.31 eV too low (28%), and its 0/−1 levels 0.13 eV too high (12%). On SiC those of a C adatom over a second-layer C, which may not be the measured centre, were 2.01 eV too high (62%). Against 46 measured levels of main-group defects in bulk crystals, placed in the middle of such stacks' channels, HSE06 gave a value for 43, and was 0.13 eV off on average (7% of the gap). That missed our marks, but beat predicting no change between like cases. Against 24 measured levels of transition metals placed likewise, HSE06 was 0.18 eV off on average (13% of the gap). That passed our check. Against 9 measured levels in insulators, which are less surely assigned, HSE06 gave a value for 7, and was 0.54 eV off on average (8% of the insulator's calculated gap), mostly too low. That missed our marks, but beat predicting no change between like cases. Against 36 measured valence offsets at insulators, HSE06 was 0.73 eV off on average (36% of their size), mostly too low. That missed our marks, but beat predicting no change between like cases. HSE06's isotropic hyperfine couplings were a median of 22% from 9 measured ones. That missed our marks, but beat predicting no change between like cases."], "members": [{"member": "in charge +1, 4.1 Å into the orthorhombic Hf₀.₅Zr₀.₅O₂ from interface 1, orthorhombic Hf₀.₅Zr₀.₅O₂(100) under amorphous Al₂O₃; in charge −1, 3.9 Å into the orthorhombic Hf₀.₅Zr₀.₅O₂ from interface 1, orthorhombic Hf₀.₅Zr₀.₅O₂(100) under amorphous Al₂O₃ (started beside O60)", "note": "In HSE06's charge 0 the H is no atom or hydride, but still a proton on an anion, and each electron beyond charge +1 lies on the stack's own atoms beside it.", "HSE06": 4.03, "HISS": 4.67, "TASK": 3.53, "r²SCAN": 3.21}, {"member": "in charge +1, 2.4 Å into the orthorhombic Hf₀.₅Zr₀.₅O₂ from interface 1, orthorhombic Hf₀.₅Zr₀.₅O₂(100) under amorphous Al₂O₃; in charge −1, 0.8 Å into the orthorhombic Hf₀.₅Zr₀.₅O₂ from interface 1, orthorhombic Hf₀.₅Zr₀.₅O₂(100) under amorphous Al₂O₃ (started beside O130)", "note": "In HSE06's charge 0 the H is no atom or hydride, but still a proton on an anion, and each electron beyond charge +1 lies on the stack's own atoms beside it.", "HSE06": 4.04, "HISS": 4.68, "TASK": 3.4, "r²SCAN": 3.19}, {"member": "in charge +1, 2.4 Å into the amorphous Al₂O₃ from interface 1, orthorhombic Hf₀.₅Zr₀.₅O₂(100) under amorphous Al₂O₃; in charge −1, 1.2 Å into the orthorhombic Hf₀.₅Zr₀.₅O₂ from interface 1, orthorhombic Hf₀.₅Zr₀.₅O₂(100) under amorphous Al₂O₃ (started beside O149)", "note": "In HSE06's charge 0 the H is no atom or hydride, but still a proton on an anion, and each electron beyond charge +1 lies on the stack's own atoms beside it.", "HSE06": 4.3, "HISS": 4.93, "TASK": 3.7, "r²SCAN": 3.43}, {"member": "in charge +1, 0.2 Å into the amorphous Al₂O₃ from interface 1, orthorhombic Hf₀.₅Zr₀.₅O₂(100) under amorphous Al₂O₃; in charge −1, 4.0 Å into the amorphous Al₂O₃ from interface 1, orthorhombic Hf₀.₅Zr₀.₅O₂(100) under amorphous Al₂O₃ (started beside O223)", "note": "In HSE06's charge 0 the H is no atom or hydride, but still a proton on an anion, and each electron beyond charge +1 lies on the stack's own atoms beside it.", "HSE06": 4.06, "HISS": 4.74, "TASK": 3.42, "r²SCAN": 3.22}, {"member": "in charge +1, 1.4 Å into the amorphous Al₂O₃ from interface 1, orthorhombic Hf₀.₅Zr₀.₅O₂(100) under amorphous Al₂O₃; in charge −1, 3.0 Å into the amorphous Al₂O₃ from interface 1, orthorhombic Hf₀.₅Zr₀.₅O₂(100) under amorphous Al₂O₃ (started beside O217)", "HSE06": 4.14, "HISS": 4.81, "TASK": 3.51, "r²SCAN": 3.31}, {"member": "in charge +1, 1.4 Å into the amorphous Al₂O₃ from interface 1, orthorhombic Hf₀.₅Zr₀.₅O₂(100) under amorphous Al₂O₃; in charge −1, 3.0 Å into the amorphous Al₂O₃ from interface 1, orthorhombic Hf₀.₅Zr₀.₅O₂(100) under amorphous Al₂O₃ (started beside O253)", "HSE06": 4.14, "HISS": 4.81, "TASK": 3.51, "r²SCAN": 3.31}, {"member": "in charge +1, 2.6 Å into the amorphous Al₂O₃ from interface 1, orthorhombic Hf₀.₅Zr₀.₅O₂(100) under amorphous Al₂O₃; in charge −1, 4.0 Å into the amorphous Al₂O₃ from interface 1, orthorhombic Hf₀.₅Zr₀.₅O₂(100) under amorphous Al₂O₃ (started beside O243)", "note": "In HSE06 these atoms have left their sites in the clean stack, by up to 1.8 Å: in charge +1, Al172. The energies and levels of such a charge include that rearrangement.", "HSE06": 4.05, "HISS": 4.72, "TASK": 3.37, "r²SCAN": 3.2}], "agreement": {"margin": 0.05, "HISS against HSE06": {"on_each_member's_sign": {"agree": 7, "disagree": 0}, "on_each_pair's_order": {"agree": 14, "disagree": 0, "too_close_to_tell": 7}, "mean_difference": 0.657, "mean_absolute_difference_as_percent_of_the_mean_size": 16.0, "mean_absolute_difference_in_changes_between_members_as_percent_of_their_mean_size": 21.8}, "TASK against HSE06": {"on_each_member's_sign": {"agree": 7, "disagree": 0}, "on_each_pair's_order": {"agree": 12, "disagree": 0, "too_close_to_tell": 9}, "mean_difference": -0.617, "mean_absolute_difference_as_percent_of_the_mean_size": 15.0, "mean_absolute_difference_in_changes_between_members_as_percent_of_their_mean_size": 57.3}, "r²SCAN against HSE06": {"on_each_member's_sign": {"agree": 7, "disagree": 0}, "on_each_pair's_order": {"agree": 14, "disagree": 0, "too_close_to_tell": 7}, "mean_difference": -0.841, "mean_absolute_difference_as_percent_of_the_mean_size": 20.5, "mean_absolute_difference_in_changes_between_members_as_percent_of_their_mean_size": 19.1}}}, {"quantity": "the formation energy of charge −1, in eV, with atoms exchanged with their elements and the Fermi level at the valence edge of orthorhombic Hf₀.₅Zr₀.₅O₂", "methods_and_checks": ["Plane-wave PAW DFT, with waves that fade out about a cutoff of 510 eV and end at 561, the one k-point (¼, ¼, ¼) and 0.01 eV of Gaussian smearing. The meta-GGA r²SCAN and the screened hybrid HSE06 each relaxed all the atoms, at a fixed lattice. Each cell is a periodic stack of 200 to 350 atoms or so, and a charge's images are corrected for in a model of layered dielectrics. Each charge has the lowest form that a search found near that site with the charge kept at the defect. Where a level lies outside the stack's gap, one of its charges is only metastable, and may lie several eV over a form that gives its carrier to the bands. A layer's band edges are calculated apart, in the same functional on a k-mesh, and lined up by the potential at its inner atoms. They are the bulk material's, and lack a thin layer's confinement, though a monolayer's are those of the lone sheet. A crystal's have r²SCAN's shift from spin–orbit coupling, which nothing else has, and a glass's lie in the tails of its bands. Against 10 measured levels of dangling bonds at Si and SiC under SiO₂, HSE06 was 0.58 eV off on average (28% of the gap). That failed our check, as it did no better between like cases than predicting no change. On Si its +1/0 levels were on average 0.31 eV too low (28%), and its 0/−1 levels 0.13 eV too high (12%). On SiC those of a C adatom over a second-layer C, which may not be the measured centre, were 2.01 eV too high (62%). Against 46 measured levels of main-group defects in bulk crystals, placed in the middle of such stacks' channels, HSE06 gave a value for 43, and was 0.13 eV off on average (7% of the gap). That missed our marks, but beat predicting no change between like cases. Against 24 measured levels of transition metals placed likewise, HSE06 was 0.18 eV off on average (13% of the gap). That passed our check. Against 9 measured levels in insulators, which are less surely assigned, HSE06 gave a value for 7, and was 0.54 eV off on average (8% of the insulator's calculated gap), mostly too low. That missed our marks, but beat predicting no change between like cases. Against 36 measured valence offsets at insulators, HSE06 was 0.73 eV off on average (36% of their size), mostly too low. That missed our marks, but beat predicting no change between like cases. HSE06's isotropic hyperfine couplings were a median of 22% from 9 measured ones. That missed our marks, but beat predicting no change between like cases."], "members": [{"member": "3.9 Å into the orthorhombic Hf₀.₅Zr₀.₅O₂ from interface 1, orthorhombic Hf₀.₅Zr₀.₅O₂(100) under amorphous Al₂O₃ (started beside O60)", "note": "In HSE06's charge 0 the H is no atom or hydride, but still a proton on an anion, and each electron beyond charge +1 lies on the stack's own atoms beside it.", "HSE06": 5.24, "HISS": 5.92, "r²SCAN": 4.45}, {"member": "1.2 Å into the orthorhombic Hf₀.₅Zr₀.₅O₂ from interface 1, orthorhombic Hf₀.₅Zr₀.₅O₂(100) under amorphous Al₂O₃ (started beside O149)", "note": "In HSE06's charge 0 the H is no atom or hydride, but still a proton on an anion, and each electron beyond charge +1 lies on the stack's own atoms beside it.", "HSE06": 4.87, "HISS": 5.52, "r²SCAN": 4.0}, {"member": "0.8 Å into the orthorhombic Hf₀.₅Zr₀.₅O₂ from interface 1, orthorhombic Hf₀.₅Zr₀.₅O₂(100) under amorphous Al₂O₃ (started beside O130)", "note": "In HSE06's charge 0 the H is no atom or hydride, but still a proton on an anion, and each electron beyond charge +1 lies on the stack's own atoms beside it.", "HSE06": 5.1, "HISS": 5.77, "r²SCAN": 4.25}, {"member": "3.0 Å into the amorphous Al₂O₃ from interface 1, orthorhombic Hf₀.₅Zr₀.₅O₂(100) under amorphous Al₂O₃ (started beside O217)", "HSE06": 5.03, "HISS": 5.72, "r²SCAN": 4.23}, {"member": "3.0 Å into the amorphous Al₂O₃ from interface 1, orthorhombic Hf₀.₅Zr₀.₅O₂(100) under amorphous Al₂O₃ (started beside O253)", "HSE06": 5.03, "HISS": 5.72, "r²SCAN": 4.23}, {"member": "4.0 Å into the amorphous Al₂O₃ from interface 1, orthorhombic Hf₀.₅Zr₀.₅O₂(100) under amorphous Al₂O₃ (started beside O223)", "note": "In HSE06's charge 0 the H is no atom or hydride, but still a proton on an anion, and each electron beyond charge +1 lies on the stack's own atoms beside it.", "HSE06": 4.98, "HISS": 5.71, "r²SCAN": 4.14}, {"member": "4.0 Å into the amorphous Al₂O₃ from interface 1, orthorhombic Hf₀.₅Zr₀.₅O₂(100) under amorphous Al₂O₃ (started beside O243)", "note": "In HSE06 these atoms have left their sites in the clean stack, by up to 1.8 Å: in charge +1, Al172. The energies and levels of such a charge include that rearrangement.", "HSE06": 4.98, "HISS": 5.71, "r²SCAN": 4.14}], "agreement": {"margin": 0.05, "all methods": {"on_each_member's_sign": {"agree": 7, "disagree": 0}, "on_each_pair's_order": {"agree": 13, "disagree": 0, "too_close_to_tell": 8}}, "HISS against HSE06": {"on_each_member's_sign": {"agree": 7, "disagree": 0}, "on_each_pair's_order": {"agree": 13, "disagree": 0, "too_close_to_tell": 8}, "mean_difference": 0.691, "mean_absolute_difference_as_percent_of_the_mean_size": 13.7, "mean_absolute_difference_in_changes_between_members_as_percent_of_their_mean_size": 26.4}, "r²SCAN against HSE06": {"on_each_member's_sign": {"agree": 7, "disagree": 0}, "on_each_pair's_order": {"agree": 13, "disagree": 0, "too_close_to_tell": 8}, "mean_difference": -0.827, "mean_absolute_difference_as_percent_of_the_mean_size": 16.4, "mean_absolute_difference_in_changes_between_members_as_percent_of_their_mean_size": 27.1}}}]}